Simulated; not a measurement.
{"formula": "Ca2TiIr3", "space_group": "P6_3/mmc", "property": "relaxed structure and formation energy", "method": {"name": "r²SCAN", "program": "dft", "known_error": "On alloys and other crystals with few anions or none in our tests, it missed measured formation enthalpies by 0.05 eV per atom and volumes by 1.5% on average. Its competing phases and elements may have used any of our builds. Put on one zero, their energies agreed within 0.13 meV per atom in nine of ten, but about one magnetic run in fifty ended in another state."}, "notes": ["A learned potential took the relaxation's first steps, and DFT finished it. No distortion of lower symmetry was looked for, except any that an order of spins or orbitals brings, so the crystal may be unstable against one.", "The values with spin–orbit coupling rest on a further run, with no atom moved. All the others leave it out.", "The hull is built from a list of measured and predicted phases of these elements, in the same method. Most of those were relaxed by a learned potential and then loosely by DFT, which in a few left the potential's cell as it was.", "In our tests the cohesive energies of 22 transition metals missed by 0.4 eV per atom on average, and a compound carries its elements' errors in proportion.", "The states at the Fermi level are averaged over about 0.1 eV.", "The formation energy is relative to fcc Ca, ω-Ti (lower in r²SCAN than its usual form) and fcc Ir.", "Our list of phases has no other structure of this formula, so none was compared."], "structure": {"cell": {"a": 5.61, "c": 7.96}, "sites": [["Ca", "4f", "1/3", "2/3", 0.0685], ["Ti", "2a", 0, 0, 0], ["Ir", "6h", 0.8283, 0.6566, 0.25]], "relaxed_in": "r²SCAN", "before_relaxation": {"source": "a guess, made by putting other elements into another crystal's structure, and relaxing or resizing it with learned potentials", "space_group": "P6_3/mmc", "cell": {"a": 5.573, "c": 8.067}, "sites": [["Ca", "4f", "1/3", "2/3", 0.0695], ["Ti", "2a", 0, 0, 0], ["Ir", "6h", 0.8275, 0.655, 0.25]]}}, "values": {"formation_energy_eV_per_atom": -0.663, "energy_above_hull_meV_per_atom": 0, "cohesive_energy_eV_per_atom": 5.7, "band_gap_eV": 0.0, "states_at_fermi_level_per_eV_per_atom": 0.78, "unenhanced_sommerfeld_coefficient_mJ_per_K2_per_mol_of_atoms": 1.84, "density_g_per_cm3": 10.79, "volume_Å3_per_atom": 18.08, "magnetic_order": "none", "formation_energy_with_spin_orbit_eV_per_atom": -0.655, "band_gap_with_spin_orbit_eV": 0.0, "states_at_fermi_level_with_spin_orbit_per_eV_per_atom": 0.8, "dimensions_of_bonding": 3, "is_polar": false, "nearest_neighbours_Å": {"Ti–Ir": 2.6, "Ca–Ca": 2.89}, "neighbours": {"Ca": "4 Ca (1 at 2.89 and 3 at 3.42 Å), 9 Ir (3 at 2.98 and 6 at 3.16 Å) and 3 Ti at 3.28 Å", "Ti": "6 Ir at 2.60 Å and 6 Ca at 3.28 Å [icosahedron]", "Ir": "2 Ti at 2.60 Å, 4 Ir (2 at 2.72 and 2 at 2.89 Å) and 6 Ca (2 at 2.98 and 4 at 3.16 Å) [icosahedron]"}, "shortest_distances_of_other_pairs_Å": {"Ti–Ti": 3.98}, "lowest_mixture_of_other_formulas": [{"formula": "CaTi2Ir3", "space_group": "P4/mmm", "share_of_atoms": 0.5, "formation_energy_eV_per_atom": -0.811, "structure_is_from": "Alexandria"}, {"formula": "CaIr2", "space_group": "P6_3/mmc", "share_of_atoms": 0.281, "formation_energy_eV_per_atom": -0.545, "structure_is_by_analogy": true}, {"formula": "Ca5Ir2", "space_group": "C2/c", "share_of_atoms": 0.219, "formation_energy_eV_per_atom": -0.347, "structure_is_from": "Alexandria"}], "energy_above_that_mixture_meV_per_atom": -28}, "notes_on_the_results": {"notes": ["The relaxed crystal is itself among the listed phases, one built by analogy with a form of Ca₂MgIr₃.", "No lower state came from starting with parallel or opposed spins."]}, "run_times": {"relaxation_and_ground_state": ["The learned potential PET-MAD, first guess at the structure, which DFT may not use (12 atoms): 16 s on 4 vCPUs (AMD EPYC).", "r²SCAN single point, 9 runs (12 atoms): from 9 s (245 k-points, light settings) to 16 s (245 k-points, spin-polarised, light settings) on 4 vCPUs (AMD EPYC), summing to 1.8 min.", "r²SCAN single point, 3 runs (24 atoms, spin-polarised, light settings): from 26 s (147 k-points) to 32 s (120 k-points) on 16 vCPUs (AMD EPYC), summing to 88 s.", "r²SCAN relaxation, 2 runs (12 atoms): 7 s (245 k-points, 5 steps) and 13 s (567 k-points, 4 steps) on 16 vCPUs (AMD EPYC).", "r²SCAN single point with band energies (12 atoms, 245 k-points, bands at 109 k-points): 10 s on 16 vCPUs (AMD EPYC).", "r²SCAN single point with density of states (12 atoms, 100 k-points, 800-point k-mesh for the density of states): 17 s on 4 vCPUs (AMD EPYC).", "r²SCAN+SOC single point with density of states (12 atoms, 100 k-points, 800-point k-mesh for the density of states): 22 s on 16 vCPUs (AMD EPYC).", "Together these used 47 vCPU-minutes."]}}